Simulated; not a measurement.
{"film": "amorphous In–Ga–Zn oxide (In:Ga:Zn = 1:2:1)", "defect": "an oxygen vacancy", "method": "Plane-wave PAW DFT in VASP 6.6.1, with the potentials In_d, Ga_d_GW, Zn, O and H, at 450 eV, in a periodic amorphous cell of about 72 metal atoms, made self-consistent at the one k-point (¼, ¼, ¼). Each run begins with a rough one in PBEsol, which in a charged cell gives a BRMIX warning, as it starts from neutral atoms. Every run is a single point at a structure that r²SCAN relaxed in our DFT code, in a cell that a learned potential had quenched. A defect's structure is a minimum from a search about one site. It needn't be the lowest there, nor its charge the stable one. The cell has one defect for about 100 O, and a uniform background cancels any charge. Its O are matched to the perfect film's by the least movement, which also names any vacant site, and a distance from the defect is from the nearest of that site and its H. The O K edge is the absorption of X-rays by one O's 1s electron, in the dipole approximation, as the mean of three polarisations. The cell is made self-consistent, without spin, with a whole 1s electron or half of one taken from that O and from the cell, in the meta-GGA r²SCAN or LAK. With that density held, the empty levels are found at four special k-points. A line's energy is its level, plus the cost in total energy of the whole hole in the same functional, plus one constant for each method, which puts crystalline ZnO's highest peak at 537.6 eV, the median of seven published spectra, which span 1.1 eV. Lines are Gaussians, 1 eV wide at half height, and there are no vibrations or excitations of a second electron. Everything is for 528 to 548 eV. The edge is where the cross-section first reaches 0.25 Mb, the mean energy is weighted by it, and a peak is a maximum that stands out by 3% of the highest. An initial-state shift is the depth of r²SCAN's 1s level with no hole, less the mean in the perfect cell. For that, the levels of the half of the atoms that lie furthest from the defect are aligned with the perfect cell's. The O is the hydroxyl's, or at a vacancy the one within 4 Å whose level the vacancy changes most, up or down. It's compared with the O at the same site of the perfect film. A film's spectrum would be the mean over all its O. In, Ga and Zn count as bonded to O within 2.65, 2.35 and 2.5 Å, and to H within 2.45, 2.2 and 2.25, and H to O within 1.3.", "film's_making": "The film is modelled by 8 cubic, periodic and stoichiometric cells of 171 atoms, with no surface and no hydrogen of their own. A learned potential cooled each from a melt, at 10 K/ps from 1,900 to 700 K, at no pressure. r²SCAN relaxed the cells to zero pressure, though a cube keeps a shear stress of about 1 GPa, and aged them: it put a vacancy (neutral, and +2) or a proton at each O, or a hydride beside each metal atom, relaxed, undid that and relaxed again, and kept any form that was over 0.04 eV lower with no O–O or metal–metal bond. A wider search can still find lower ones. A sputtered or ALD film isn't made so, and its structure may differ.", "known_errors": "At three sites in r²SCAN with a whole hole, a 3×3×3 mesh in place of the four k-points changed the cross-section by 1% on average, and moved the edge and peaks by at most 0.1 eV, though a faint peak can come or go. No larger cell was tried, and no second code has repeated a spectrum.", "lab_check": "Six measured peaks of crystalline β-Ga₂O₃, In₂O₃ and Mg(OH)₂ were compared with our nearest ones. On the scale that we had fixed beforehand, from the highest peaks of ZnO and MgO, r²SCAN's with a whole hole were 1.0 eV off on average, or 30% of the peaks' spacing, which misses our bar of 15%. That matched different peaks of MgO, so after seeing the spectra we set the scale here on ZnO alone. On it the miss is 0.5 eV (15%) with a whole hole in either functional, which is no fresh test. Half a hole does as well on the oxides, but gives no separate first peak in the hydroxide. The heights weren't checked, and we found no measured spectrum of a film like these or of a defect.", "series": "O K edges: oxygen vacancies in amorphous In–Ga–Zn oxide (In:Ga:Zn = 1:2:1)", "cell": {"name": "cell 1, site 118", "atoms_with_no_defect": "In18 Ga36 Zn18 O99", "side_Å": 12.86, "film's_density_g/cm³": 5.66}, "charge": "0", "metals_about_the_vacant_site_in_the_perfect_film": "InGa2Zn", "atoms_within_4_Å_of_the_defect_or_described_below,_by_their_numbers_in_this_cell,_xyz_in_Å": "the vacant site: 0.00 0.00 0.00; In 10: -0.76 0.75 -0.96; Ga 32: 1.10 -1.15 -0.75; Zn 70: 1.25 0.67 2.01; Ga 35: -1.89 -0.73 1.46; O 159: -0.42 -0.29 2.50; O 144: -2.61 0.38 0.13; O 86: 1.40 -2.40 0.60; O 87: -1.13 2.69 -0.17; O 154: -1.57 -2.43 0.86; O 161: 0.44 1.48 -2.60; O 136: 1.67 2.52 -0.05; O 88: 0.56 -1.93 -2.41; O 96: 2.86 -0.75 -1.26; O 134: -1.68 -0.69 -2.72; O 122: 0.64 2.43 2.38; Ga 29: 0.25 3.40 0.79; Ga 19: -0.03 -3.40 1.27; O 145: 2.97 -0.04 2.10; Ga 18: 1.73 2.74 -1.85; Ga 26: -1.33 -2.70 -2.30; Zn 65: -2.90 2.43 0.54; In 7: 0.24 -0.35 -3.83; Zn 67: 3.08 -1.89 1.51", "O": "atom 159", "is": "the most changed O within 4 Å", "neighbours_(and_how_many_O_each_metal_has)": "Ga at 1.85 Å (4 O), Ga at 1.87 Å (4 O), Zn at 1.99 Å (3 O)", "from_the_defect_Å": 2.55, "in_the_perfect_film": "Ga at 1.84 Å (5 O), Ga at 1.85 Å (4 O), Zn at 2.16 Å (5 O), Zn at 2.44 Å (5 O)", "moved_from_there_Å": 0.28, "initial-state_shift_in_r²SCAN_eV": 0.39, "of_which_the_change_from_the_perfect_film_eV": 0.53, "absorption_in_the_perfect_film": {"cross-section_in_Mb_at_every_0.5_eV_from_528_eV": {"r²SCAN, whole hole": "0.00 0.00 0.00 0.00 0.00 0.00 0.01 0.04 0.09 0.19 0.34 0.58 0.84 1.05 1.21 1.24 1.10 0.94 0.86 0.85 0.83 0.78 0.70 0.61 0.57 0.55 0.50 0.44 0.44 0.43 0.38 0.34 0.34 0.32 0.28 0.25 0.25 0.26 0.27 0.28 0.31", "r²SCAN, half a hole": "0.00 0.00 0.00 0.00 0.00 0.01 0.03 0.06 0.11 0.19 0.30 0.44 0.60 0.80 1.03 1.21 1.26 1.18 1.10 1.09 1.03 0.97 0.88 0.81 0.82 0.78 0.67 0.63 0.63 0.56 0.49 0.47 0.44 0.38 0.32 0.30 0.31 0.30 0.31 0.32 0.34", "LAK, whole hole": "0.00 0.00 0.00 0.00 0.00 0.00 0.02 0.05 0.10 0.20 0.36 0.58 0.81 1.03 1.23 1.24 1.09 0.94 0.83 0.78 0.76 0.74 0.67 0.57 0.54 0.52 0.47 0.41 0.43 0.43 0.39 0.34 0.33 0.32 0.28 0.25 0.24 0.25 0.26 0.28 0.31"}, "peaks_in_eV_(and_Mb)": {"r²SCAN, whole hole": "535.3 (1.25)", "r²SCAN, half a hole": "535.9 (1.26)", "LAK, whole hole": "535.2 (1.26)"}, "edge_eV": {"r²SCAN, whole hole": 532.74, "r²SCAN, half a hole": 532.78, "LAK, whole hole": 532.68}, "mean_energy_eV": {"r²SCAN, whole hole": 538.49, "r²SCAN, half a hole": 538.93, "LAK, whole hole": 538.46}}, "absorption_with_the_defect": {"cross-section_in_Mb_at_every_0.5_eV_from_528_eV": {"r²SCAN, whole hole": "0.00 0.00 0.00 0.00 0.00 0.00 0.00 0.02 0.06 0.17 0.46 0.81 0.93 0.98 1.04 1.07 1.09 1.02 0.89 0.80 0.76 0.74 0.68 0.62 0.56 0.50 0.45 0.42 0.44 0.49 0.45 0.37 0.33 0.30 0.28 0.27 0.27 0.29 0.30 0.29 0.30", "r²SCAN, half a hole": "0.00 0.00 0.00 0.00 0.00 0.00 0.02 0.04 0.09 0.22 0.44 0.59 0.66 0.81 0.95 1.04 1.17 1.21 1.18 1.11 1.01 0.91 0.85 0.81 0.77 0.70 0.60 0.57 0.61 0.62 0.54 0.48 0.42 0.37 0.34 0.32 0.33 0.34 0.33 0.32 0.34", "LAK, whole hole": "0.00 0.00 0.00 0.00 0.00 0.00 0.01 0.03 0.07 0.19 0.50 0.82 0.89 0.95 1.03 1.07 1.06 0.98 0.85 0.76 0.72 0.72 0.66 0.59 0.54 0.49 0.44 0.40 0.42 0.47 0.44 0.37 0.32 0.29 0.27 0.26 0.27 0.29 0.29 0.29 0.30"}, "peaks_in_eV_(and_Mb)": {"r²SCAN, whole hole": "535.9 (1.09), 542.5 (0.49)", "r²SCAN, half a hole": "536.4 (1.22), 542.3 (0.63)", "LAK, whole hole": "535.7 (1.08), 542.6 (0.47)"}, "edge_eV": {"r²SCAN, whole hole": 532.67, "r²SCAN, half a hole": 532.58, "LAK, whole hole": 532.62}, "mean_energy_eV": {"r²SCAN, whole hole": 538.52, "r²SCAN, half a hole": 538.93, "LAK, whole hole": 538.5}}, "change_from_the_perfect_film_eV": {"edge": {"r²SCAN, whole hole": -0.06, "r²SCAN, half a hole": -0.2, "LAK, whole hole": -0.06}, "mean energy": {"r²SCAN, whole hole": 0.03, "r²SCAN, half a hole": 0.0, "LAK, whole hole": 0.04}}, "run_times": ["r²SCAN ground state, with core levels and field gradients, in VASP, 2 runs (170 to 171 atoms): 694 to 796 s each on 16 vCPUs (AMD EPYC).", "r²SCAN single point with a core hole, and its absorption at that density, in VASP, 2 runs (170 to 171 atoms): 2,015 to 2,263 s each on 16 vCPUs (AMD EPYC, Intel Xeon).", "r²SCAN single point with half a core hole, and its absorption at that density, in VASP, 2 runs (170 to 171 atoms): 1,479 to 2,985 s each on 16 vCPUs (AMD EPYC, Intel Xeon).", "LAK single point with a core hole, and its absorption at that density, in VASP, 2 runs (170 to 171 atoms): 1,932 to 2,653 s each on 16 vCPUs (AMD EPYC, Intel Xeon).", "LAK ground state, with core levels and field gradients, in VASP, 2 runs (170 to 171 atoms): 792 to 845 s each on 16 vCPUs (AMD EPYC)."]}